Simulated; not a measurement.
{"defect": "B in place of Ge", "passivant": "H", "place": "3.6 Å into the Ge from interface 1, Ge(001) under GeO₂", "stack": "GeO₂ on Ge(001)", "series": ["H beside an impurity on one Ge site of Ge (at Ge74) in a stack of GeO₂ on Ge(001), by the impurity"], "model": "The clean cell has 193 atoms and is 11.4 × 11.4 Å in the plane. It repeats 18 Å of Ge and 11 Å of amorphous GeO₂, with no vacuum. In the plane the Ge has r²SCAN's lattice constant (a = 5.677 Å). The film is one small, fully bonded network of about 3.6 g/cm³, which stands in for the glass. The channel's atoms with one, two and three bonds to O number 4, 4 and 0 at interface 1, and 1, 4 and 3 at interface 2. The cell is one of 48 networks that were annealed by switching bonds under a model of springs, with six H atoms on chosen sorts of site. The learned potential PET-MAD relaxed the lowest, and r²SCAN chose among eight for a low energy, a clean gap, a small field in the channel and a usual density. The cell was aged until 47 anneals and pushes with PET-MAD proposed nothing that r²SCAN put 0.01 eV lower. r²SCAN then relaxed its atoms and its period. A real interface has many local structures, and this is only one.", "method": "Plane-wave PAW DFT in our DFT code, with waves that fade out about a cutoff of 510 eV and end at 561, the one k-point (¼, ¼, ¼) and 0.01 eV of Gaussian smearing. The meta-GGA r²SCAN and the screened hybrid HSE06 each relaxed all the atoms, at a fixed lattice. The learned potential PET-MAD, which knows no charge, relaxed 46 starts of the bare defect and 74 with the passivant, and proposed their forms. Rough neutral single points, and then the relaxed states' orbitals, suggested which charges could be stable with the Fermi level between about -0.2 and 1.2 eV on HSE06's scale below. No charge past ±4 was tried, nor past ±2 in a cell that differs from the clean one only by an O atom or an added H. r²SCAN relaxed the likeliest forms, and any that were built by rule, with the charge 0 or −1 when bare and 0, −1 or −2 with the passivant. In each charge that the bare defect or the passivated one held, it also relaxed any new form among the lowest two that another learned potential found from those forms and 32 or more distortions. For the bare and the passivated defect that search had two rounds, whose starts and forms are counted together, repeats included. The second had more and other distortions, and handed up to twice as many forms to r²SCAN. HSE06 relaxed the lowest of them, and further starts. Each charge's lowest state was then solved again with a free spin and a search for lower electronic states. A charge counts only if it stays at the defect, and its periodic images are removed by this study's own solution of Komsa and Pasquarello's model for layered dielectrics. The single points are only of the charges that HSE06 holds. So small a cell can't show a shallow level. A layer's band edges are calculated apart, in the same functional on a k-mesh, and lined up by the potential at its inner atoms. They are the bulk material's, and lack a thin layer's confinement, though a monolayer's are those of the lone sheet. A crystal's have r²SCAN's shift from spin–orbit coupling, which nothing else has, and a glass's lie in the tails of its bands. No energy has vibrations or temperature.", "known_errors": "Against 10 measured activation energies of H₂'s reaction with dangling bonds and of the H's loss, with zero-point terms, HSE06 was 0.35 eV off on average (16% of their size). That missed our marks, but beat predicting no change between like cases. The others' mean misses were: HISS 0.36 eV (17%), r²SCAN 0.39 eV (18%). At the Si and Ge of a channel, its barriers counted from H₂ in the gas were on average 0.33 eV too low (21%), and its energies to free an H atom 0.48 eV too high (18%). Some of the measured barriers count from H₂ dissolved in the oxide, which could move that first error by 0.1 eV (6%) either way. Those are all in Si, SiGe, SiC or SiO₂, and no other material's, passivant's or step's energy was checked. r²SCAN's anharmonic X–H stretches were on average 2.6% from 12 measured ones, some of them on free surfaces. That failed our check, as it did no better between like cases than predicting no change. Against 10 measured levels of dangling bonds at Si and SiC under SiO₂, HSE06 was 0.58 eV off on average (28% of the gap). That failed our check, as it did no better between like cases than predicting no change. On Si its +1/0 levels were on average 0.31 eV too low (28%), and its 0/−1 levels 0.13 eV too high (12%). On SiC those of a C adatom over a second-layer C, which may not be the measured centre, were 2.01 eV too high (62%). Against 46 measured levels of main-group defects in bulk crystals, placed in the middle of such stacks' channels, HSE06 gave a value for 43, and was 0.13 eV off on average (7% of the gap). That missed our marks, but beat predicting no change between like cases. Against 24 measured levels of transition metals placed likewise, HSE06 was 0.18 eV off on average (13% of the gap). That passed our check. Against 9 measured levels in insulators, which are less surely assigned, HSE06 gave a value for 7, and was 0.54 eV off on average (8% of the insulator's calculated gap), mostly too low. That missed our marks, but beat predicting no change between like cases. Against 36 measured valence offsets at insulators, HSE06 was 0.73 eV off on average (36% of their size), mostly too low. That missed our marks, but beat predicting no change between like cases. HSE06's isotropic hyperfine couplings were a median of 22% from 9 measured ones. That missed our marks, but beat predicting no change between like cases. This stack's HSE06 barrier for holes from Ge into amorphous GeO₂, as a mean over its interfaces, is 0.64 eV (16%) under the median of 3 laboratories' measurements, which span 0.9 eV. A 4×4 k-mesh moved r²SCAN's formation energies of seven defects by up to 0.03 eV (about 1%) in a stack on Si that is 12 Å wide, and a Si vacancy's by 0.18 eV (about 5%) in one of 11 Å. The search for forms had one round unless the method says two, and it can miss a lower one, above all in a glass. After one round, a harder search put some charge over 0.1 eV lower in r²SCAN in 18 of 70 random defects, by 0.55 eV on average (19% of those formation energies) and up to 1.3. After two, a third round did so in 8 of 50 others, by 0.47 eV on average (23% of those formation energies) and up to 1.0. A state with fewer than two unpaired electrons had our DFT code's light search for lower electronic states, and its standard one lowered none of 180 such states. In 139 defects, VASP's r²SCAN levels on the same structures differed by 0.02 eV on average (0.8% of the first layer's HSE06 gap). In 73 cases drawn at random, a wider search from another seed found a passivated form over 0.1 eV lower in r²SCAN for 21, by up to 3.44 eV (74% of its binding energy). In 69 cases, VASP's r²SCAN binding energy on the same structures differed by 0.03 eV on average (0.5%).", "notes": ["The lone interstitial: In HSE06's charge +1 it brings the new bonds Ge50–H194 and Ge58–H194. In HSE06's charge −1 it brings the new bond Ge58–H194.", "Bare: None of the other charges that were tried gave HSE06 a deep level in that range. This cell can't show a shallow level."], "conventions": "Edges, levels and orbitals count from each functional's own valence edge of Ge, where that layer comes nearest to the bare defect, though a lone interstitial inside that layer counts from the edge at its own place. A built-in field makes that edge vary with depth, which moves any energy that changes the charge. A binding energy is what it takes to remove the passivant, and a reaction energy is negative where passivation gives energy off. An energy at an edge or at mid-gap has the Fermi level there in Ge, and each defect in its lowest held charge. Atoms keep their numbers in the clean stack, added ones follow those, and z runs across the layers. Each near atom is at its periodic image nearest the defect, so a bond may cross the cell's edge. An IAO charge is an atom's charge in our DFT code's intrinsic atomic orbitals.", "band_edges_eV": {"HSE06": {"Ge": {"valence": 0.0, "conduction": 0.67}, "amorphous GeO₂": {"valence": -3.54, "conduction": 1.65}}, "HISS": {"Ge": {"valence": 0.0, "conduction": 0.93}, "amorphous GeO₂": {"valence": -4.04, "conduction": 2.24}}, "TASK": {"Ge": {"valence": 0.0, "conduction": 0.73}, "amorphous GeO₂": {"valence": -3.12, "conduction": 2.11}}, "r²SCAN": {"Ge": {"valence": 0.0, "conduction": 0.26}, "amorphous GeO₂": {"valence": -2.87, "conduction": 1.07}}, "G₀W₀ from HSE06, in the bulk crystal, on HSE06's scale, with no like correction to the defect's levels": {"known_error": "G₀W₀'s edges aren't shown to be better than the hybrids'.", "Ge": {"valence": -0.51, "conduction": 0.27}}}, "binding_energy_eV": {"against a free H atom": {"with both in charge −1": {"HSE06": 1.52, "HISS": 1.6, "r²SCAN": 1.7}, "at the valence edge": {"HSE06": 2.01, "HISS": 2.27, "r²SCAN": 1.96}, "at mid-gap": {"HSE06": 1.68, "HISS": 1.8, "r²SCAN": 1.83}, "at the conduction edge": {"HSE06": 1.55, "HISS": 1.6, "r²SCAN": 1.7}}, "against interstitial H, as found at one place 6.3 Å into the Ge": {"at the valence edge, where HSE06 gives that the charge +1": {"HSE06": 1.01, "r²SCAN": 1.0}, "at mid-gap, where HSE06 gives that the charge −1": {"HSE06": 1.01, "r²SCAN": 1.0}, "at the conduction edge, where HSE06 gives that the charge −1": {"HSE06": 0.54, "r²SCAN": 0.81}}}, "reaction_energy_at_mid-gap_eV": {"exchanging atoms with H₂ molecules": {"HSE06": 0.58, "HISS": 0.46, "r²SCAN": 0.51}}, "effect on the gap of Ge": {"bare, it has the charge −1 across the gap, as a fixed charge or an ionised acceptor; with the passivant, it has a deep level in the gap": ["HSE06", "HISS", "TASK", "r²SCAN"]}, "lowest_held_charges_as_the_Fermi_level_rises_through_that_gap": {"bare": {"HSE06": ["−1"], "HISS": ["−1"], "TASK": ["−1"], "r²SCAN": ["−1"]}, "passivated": {"HSE06": ["0", "−1", "−2"], "HISS": ["0", "−1"], "TASK": ["0", "−1", "−2"], "r²SCAN": ["0", "−1"]}}, "charge_transition_levels_eV": {"bare": "No deep level was found.", "passivated": {"0/−1": {"HSE06": 0.49, "HISS": 0.67, "TASK": 0.39, "r²SCAN": 0.26}, "−1/−2": {"HSE06": 0.64, "HISS": 0.96, "TASK": 0.58, "r²SCAN": 0.41}}}, "agreement_of_the_functionals": {"spread_of_the_binding_energy_at_mid-gap": "0.15 eV, or 9% of HSE06's binding energy", "all_give_the_reaction_with_the_elements_one_sign": true}, "bare_at_mid-gap_in_HSE06": [{"charge": "−1", "net_spin_moment_mu_B": 0, "atoms": [{"atom": "B194", "bonds_angstrom": {"Ge82": 2.151, "Ge65": 2.158, "Ge68": 2.161, "Ge83": 2.205}, "bond_angles_degrees": [107.2, 107.7, 109.4, 109.8, 111.2, 111.4], "iao_charge": -0.61}], "new_bonds_angstrom": {"Ge65–B194": 2.16, "Ge68–B194": 2.16, "Ge82–B194": 2.15, "Ge83–B194": 2.21}, "largest_move_of_a_host_atom_angstrom": {"within 5 Å": 0.38, "beyond": 0.31}, "included_correction_for_periodic_images_eV": 0.04}], "passivated_in_HSE06": [{"charge": "0", "net_spin_moment_mu_B": 0, "atoms": [{"atom": "B194", "bonds_angstrom": {"H195": 1.34, "Ge82": 2.126, "Ge65": 2.132, "Ge68": 2.136}, "bond_angles_degrees": [100.2, 105.8, 108.4, 111.6, 113.1, 116.5], "iao_charge": -0.53}, {"atom": "H195", "bonds_angstrom": {"B194": 1.34, "Ge83": 1.791}, "bond_angles_degrees": [172.3], "iao_charge": 0.0}], "new_bonds_angstrom": {"Ge65–B194": 2.13, "Ge68–B194": 2.14, "Ge82–B194": 2.13, "Ge83–H195": 1.79, "B194–H195": 1.34}, "largest_move_of_a_host_atom_angstrom": {"within 5 Å": 0.33, "beyond": 0.31}, "included_correction_for_periodic_images_eV": 0.0, "near_atoms_angstrom": {"B194": [0.36, 0.37, -0.43], "H195": [-0.36, -0.37, 0.43], "Ge82": [1.55, 1.48, 0.93], "Ge68": [1.49, -1.02, -1.59], "Ge65": [-1.0, 1.48, -1.64], "Ge83": [-1.42, -1.45, 1.39], "Ge75": [-2.62, -2.67, -0.4], "Ge93": [3.09, 0.15, 2.32], "Ge73": [-2.51, 2.97, -0.41], "Ge79": [2.93, -2.6, -0.32], "Ge92": [0.2, -2.72, 2.86], "Ge57": [-2.53, 0.24, -3.14], "Ge60": [0.25, -2.51, -3.16], "Ge89": [-3.34, -0.23, 2.29], "Ge90": [0.52, 3.27, 2.34], "Ge77": [3.03, 3.03, -0.35], "Ge61": [2.96, 0.21, -3.16], "Ge58": [0.22, 3.03, -3.14], "Ge84": [1.47, -4.04, 1.13]}}, {"charge": "−1", "net_spin_moment_mu_B": 1, "atoms": [{"atom": "B194", "bonds_angstrom": {"H195": 1.234, "Ge65": 2.097, "Ge68": 2.111, "Ge82": 2.115}, "bond_angles_degrees": [103.9, 104.0, 104.0, 112.2, 114.0, 116.8], "iao_charge": -0.64}, {"atom": "H195", "bonds_angstrom": {"B194": 1.234}, "iao_charge": 0.03}, {"atom": "Ge83", "bonds_angstrom": {"Ge89": 2.43, "Ge92": 2.449, "Ge75": 2.5}, "bond_angles_degrees": [94.0, 116.8, 124.3], "iao_charge": -0.03, "iao_charge_in_the_clean_stack": -0.06}], "new_bonds_angstrom": {"Ge65–B194": 2.1, "Ge68–B194": 2.11, "Ge82–B194": 2.12, "B194–H195": 1.23}, "largest_move_of_a_host_atom_angstrom": {"within 5 Å": 0.39, "beyond": 0.37}, "hirshfeld_spins": {"Ge83": 0.39, "Ge92": 0.1, "B194": 0.09}, "hyperfine_couplings_MHz": [{"atom": "Ge83", "isotope": "Ge-73", "isotropic": -159.8, "principal_values": [-200.7, -140.6, -138.2]}, {"atom": "Ge92", "isotope": "Ge-73", "isotropic": -73.7, "principal_values": [-79.5, -71.7, -69.9]}, {"atom": "B194", "isotope": "B-11", "isotropic": 59.3, "principal_values": [50.9, 51.0, 75.9]}, {"atom": "H195", "isotope": "H-1", "isotropic": 35.2, "principal_values": [19.7, 20.6, 65.5]}], "localised_orbitals": [{"eV": 0.1, "spin": "up", "filling": 1.0, "share_on_the_near_atoms": 0.67, "largest_shares": {"Ge83": 0.27, "H195": 0.09, "Ge92": 0.08, "B194": 0.06}}], "included_correction_for_periodic_images_eV": 0.04}, {"charge": "−2", "net_spin_moment_mu_B": 0, "atoms": [{"atom": "B194", "bonds_angstrom": {"H195": 1.208, "Ge65": 2.081, "Ge68": 2.113, "Ge82": 2.121}, "bond_angles_degrees": [97.2, 103.8, 108.5, 110.2, 116.9, 118.0], "iao_charge": -0.65}, {"atom": "H195", "bonds_angstrom": {"B194": 1.208}, "iao_charge": 0.04}], "new_bonds_angstrom": {"Ge65–B194": 2.08, "Ge68–B194": 2.11, "Ge82–B194": 2.12, "B194–H195": 1.21}, "largest_move_of_a_host_atom_angstrom": {"within 5 Å": 0.55, "beyond": 0.66}, "included_correction_for_periodic_images_eV": 0.15}], "hydrogen's_vibrations_in_r²SCAN": {"charge": "0", "harmonic_modes_of_its_H_with_all_other_atoms_held_per_cm": [552, 595, 1580], "their_zero_point_energy_eV": {"H": 0.169, "D": 0.12}}, "higher_forms_with_the_passivant": {"charge 0": {"r²SCAN": [{"eV_higher": 0.07, "net_spin_moment_mu_B": 0, "new_bonds_angstrom": {"Ge65–B194": 2.15, "Ge68–H195": 1.79, "Ge82–B194": 2.14, "Ge83–B194": 2.18, "B194–H195": 1.3}}, {"eV_higher": 0.13, "net_spin_moment_mu_B": 0, "new_bonds_angstrom": {"Ge65–B194": 2.15, "Ge68–B194": 2.15, "Ge82–H195": 1.75, "Ge83–B194": 2.17, "B194–H195": 1.34}}, {"eV_higher": 0.43, "net_spin_moment_mu_B": 0, "new_bonds_angstrom": {"Ge65–B194": 2.16, "Ge68–B194": 2.16, "Ge77–H195": 1.67, "Ge82–B194": 2.1, "Ge82–H195": 1.72, "Ge83–B194": 2.21}, "broken_bonds_angstrom": {"Ge77–Ge82": 3.39}}, {"eV_higher": 0.6, "net_spin_moment_mu_B": 0, "new_bonds_angstrom": {"Ge58–H195": 1.65, "Ge65–B194": 2.12, "Ge65–H195": 1.69, "Ge68–B194": 2.17, "Ge82–B194": 2.16, "Ge83–B194": 2.2}, "broken_bonds_angstrom": {"Ge58–Ge65": 3.34}}]}, "charge −1": {"r²SCAN": [{"eV_higher": 0.17, "net_spin_moment_mu_B": 1, "new_bonds_angstrom": {"Ge68–B194": 2.13, "Ge82–B194": 2.13, "Ge83–B194": 2.15, "B194–H195": 1.24}}, {"eV_higher": 0.36, "net_spin_moment_mu_B": 1, "new_bonds_angstrom": {"Ge65–B194": 2.12, "Ge68–B194": 2.12, "Ge83–B194": 2.16, "B194–H195": 1.24}}]}, "charge −2": {"r²SCAN": [{"eV_higher": 0.09, "net_spin_moment_mu_B": 0, "new_bonds_angstrom": {"Ge65–B194": 2.1, "Ge68–B194": 2.11, "Ge82–B194": 2.11, "B194–H195": 1.21}}, {"eV_higher": 0.42, "net_spin_moment_mu_B": 0, "new_bonds_angstrom": {"Ge68–B194": 2.13, "Ge82–B194": 2.12, "Ge83–B194": 2.12, "B194–H195": 1.22}}, {"eV_higher": 0.5, "net_spin_moment_mu_B": 0, "new_bonds_angstrom": {"Ge65–B194": 2.13, "Ge68–B194": 2.13, "Ge83–B194": 2.17, "B194–H195": 1.21}}, {"eV_higher": 0.64, "net_spin_moment_mu_B": 0, "new_bonds_angstrom": {"Ge65–B194": 2.1, "Ge68–B194": 2.1, "Ge83–B194": 2.17, "B194–H195": 1.2}}, {"eV_higher": 0.78, "net_spin_moment_mu_B": 0, "new_bonds_angstrom": {"Ge65–B194": 2.15, "Ge68–B194": 2.15, "Ge68–H195": 1.62, "Ge82–B194": 2.16, "Ge83–B194": 2.18}, "broken_bonds_angstrom": {"Ge60–Ge68": 2.84}}, {"eV_higher": 0.93, "net_spin_moment_mu_B": 0, "new_bonds_angstrom": {"Ge58–H195": 1.65, "Ge65–B194": 2.16, "Ge68–B194": 2.18, "Ge82–B194": 2.17, "Ge83–B194": 2.18}}]}}, "run_times": ["r²SCAN relaxation in our DFT code, 30 runs (193 to 194 atoms): 119 to 2,552 s each on 16 vCPUs (AMD EPYC, AMD EPYC 9755, Intel Xeon).", "search of the defect's forms with the learned potential PET-MAD, 6 runs (193 to 194 atoms): 136 to 250 s each on 16 vCPUs (AMD EPYC, Intel Xeon).", "r²SCAN single point with a search for lower states in our DFT code, 6 runs (193 to 194 atoms): 159 to 633 s each on 16 vCPUs (AMD EPYC, Intel Xeon, Intel Xeon Platinum 8488C).", "r²SCAN rough single points on the proposed forms in our DFT code, 10 runs (193 to 194 atoms): 46 to 183 s each on 16 vCPUs (AMD EPYC, AMD EPYC 9755, Intel Xeon, Intel Xeon 6975P-C).", "r²SCAN relaxation in our DFT code, 35 runs (193 to 194 atoms): 12 to 32 s each on one H100.", "relaxations with a learned potential, and not DFT, 14 runs (193 to 194 atoms): 4 to 12 s each on one shared H100.", "r²SCAN single point with a search for lower states in our DFT code, 4 runs (193 to 194 atoms): 15 to 19 s each on one H100.", "HSE06 relaxation in our DFT code, 5 runs (193 to 194 atoms): 317 to 1,253 s each on 32 vCPUs (AMD EPYC, AMD EPYC 9755, Intel Xeon).", "HSE06 single point with a search for lower states in our DFT code (193 atoms): 48 s on one H200.", "HSE06 relaxation in our DFT code, 7 runs (193 to 194 atoms): 17 to 55 s each on one H100.", "HSE06 single point with a search for lower states in our DFT code, 7 runs (193 to 194 atoms): 42 to 58 s each on one H100.", "HISS single point with a search for lower states in our DFT code, 4 runs (193 to 194 atoms): 59 to 72 s each on one H100.", "HISS single point with a search for lower states in our DFT code (193 atoms): 60 s on one H200.", "TASK single point with a search for lower states in our DFT code, 4 runs (193 to 194 atoms): 13 to 18 s each on one H100.", "TASK single point with a search for lower states in our DFT code (193 atoms): 150 s on 16 vCPUs (AMD EPYC).", "r²SCAN displacements of hydrogen in our DFT code (194 atoms): 385 s on 16 vCPUs (Intel Xeon 6975P-C)."]}